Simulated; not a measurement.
{"formula": "Mn2FeRh9", "space_group": "P4/mmm", "property": "plasma frequency and Fermi velocity", "method": {"name": "r²SCAN", "program": "The DFT code and BoltzTraP2 26.3.1", "known_error": "In our tests on 28 metals, its plasma frequencies missed the measured ones by 13% in the median and were mostly too high, most of all in the magnets Fe and FeSn, at 1.7 and 2.6 times the measured."}, "notes": ["BoltzTraP2 interpolated the bands from 2825 irreducible k-points. The sums over the Fermi surface are at 300 K, without spin–orbit coupling. The plasma frequency is Drude's, unscreened. All electrons are taken to have one mean free path λ, which isn't calculated. Correlations that make electrons heavier are left out.", "These are the figures of the magnetic order that is given, and can change much with that order.", "The remaining notes are on the crystal's structure and ground state.", "r²SCAN puts the magnetic metals Cr, Fe and Co too low in energy beside many of their compounds, so one that has been made can seem unstable, most of all where that element is among its competing phases.", "r²SCAN can give a metal moments that are too large, or that the real one lacks, and can choose the wrong order."], "values": {"plasma_frequency_eV": 4.26, "rms_fermi_velocity_1e5_m_per_s": 3.22, "resistivity_times_mean_free_path_1e-16_ohm_m2": 9.61, "lowest_plasma_frequency_eV": 3.41, "highest_plasma_frequency_eV": 4.63, "resistivity_times_mean_free_path_along_best_axis_1e-16_ohm_m2": 8.33, "resistivity_times_mean_free_path_along_worst_axis_1e-16_ohm_m2": 13.9}, "structure": {"cell": {"a": 3.786, "c": 11.412}, "sites": [["Mn", "2g", 0, 0, 0.3325], ["Fe", "1a", 0, 0, 0], ["Rh", "1c", 0.5, 0.5, 0], ["Rh", "2e", 0, 0.5, 0.5], ["Rh", "2h", 0.5, 0.5, 0.3325], ["Rh", "4i", 0, 0.5, 0.1641]], "relaxed_in": "r²SCAN", "starting_structure": "a calculated one from the Alexandria database"}, "ground_state": {"method": "r²SCAN", "program": "dft", "energy_above_hull_meV_per_atom": 20, "magnetic_order": "antiferromagnetic"}, "notes_on_the_results": {"notes": ["The plasma frequency is 4.63 eV in the ab plane and 3.41 along c, with a root mean square of 4.26. On their own k-mesh, these sums have 0.91 states per eV and atom at the Fermi level.", "The resistivity times λ is 8.33 × 10⁻¹⁶ Ω m² in the ab plane and 13.9 along c, with a harmonic mean of 9.61."]}, "run_times": {"this_property": ["r²SCAN single point with band energies, 36 runs (24 atoms, 324 k-points, spin-polarised): from 52 s (bands at 42 k-points) to 2.3 min (bands at 202 k-points) on 16 vCPUs, summing to 60 min.", "BoltzTraP2, band interpolation and Boltzmann transport, 6 runs (24 atoms, 60 bands): from 6 s (42 irreducible k-points) to 2.0 min (2,825 irreducible k-points) on 4 vCPUs (AMD EPYC), summing to 3.1 min.", "Together these used 16 vCPU-hours."]}}